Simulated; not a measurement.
{"formula": "PdTeS", "space_group": "C2/m", "property": "optical response and colour of a metal", "method": {"name": "r²SCAN", "program": "dft", "known_error": "In our tests on 21 metals, its reflectance near 633 nm missed the measured one by 4 percentage points in the median, but by 19 to 28 in copper, TiN and AuAl₂, and in an earlier test by 38 in VN."}, "notes": ["The spectrum is that of independent particles, without local fields or spin–orbit coupling. The free electrons' damping isn't calculated, but taken as 0.1 eV. The transitions between bands are smeared by 0.1 eV, and their lifetimes, which would smooth peaks and dips, are left out.", "A reflectance is a flat surface's at normal incidence, and the colour is that of its mirror reflection in daylight. They and ε are means over polarisations. The film is free-standing and has that mean ε, and the sunlight is AM1.5G. The sphere is far smaller than the wavelength, and a value for a range is a mean over photon energy.", "The lowest plasmon is taken as the first energy at which ε₁ rises through zero with an ε₂ under 2, or under 5 if that zero is sharp. The strongest peak of energy loss can lie far higher. Over 8 eV ε₁ often grazes zero, so the plasmon can be many eV wide, and another zero could have counted. Its energy hasn't been tested against measurement."], "caution": "Some of these results are doubtful; see the notes after them.", "values": {"unscreened_plasma_energy_of_free_electrons_eV": 4.53, "least_unscreened_plasma_energy_over_polarisations_eV": 1.5, "polarisation_of_plasmon_and_onset": "in the direction in which the crystal conducts best", "lowest_plasmon_eV": 18.44, "interband_onset_eV": null, "reflectance_percent": {"450 nm": 52, "550 nm": 60, "633 nm": 64, "650 nm": 64}, "permittivity_at_633_nm": {"ε1": -2.7, "ε2": 15}, "interband_ε2": {"0.5 eV": 23, "0.75 eV": 15, "1 eV": 17, "1.25 eV": 17, "1.5 eV": 20, "2 eV": 14, "3 eV": 8.1, "5 eV": 5.1}, "plasmonic_quality_−ε1/ε2_at_633_nm": 0.18, "colour_CIELAB": {"L*": 82, "a*": 0, "b*": 8, "C*": 8}, "sunlight_absorbed_by_an_opaque_piece_percent": 39, "daylight_through_a_10_nm_film_percent": 32, "width_of_hyperbolic_range_eV": 0.68, "absorption_of_a_small_sphere_in_water_um2_per_um3": {"400 to 700 nm": 28, "700 to 1350 nm": 3.0}, "mean_interband_ε2_from_800_to_2500_nm": 17}, "structure": {"cell": {"a": 13.05, "b": 3.735, "c": 5.673, "beta": 101.54}, "sites": [["Pd", "4i", 0.1634, 0, 0.2096], ["Te", "4i", 0.1901, 0, 0.7234], ["S", "4i", 0.459, 0, 0.8243]], "relaxed_in": "r²SCAN", "starting_structure": "a calculated one from the Alexandria database"}, "ground_state": {"method": "r²SCAN", "program": "dft", "energy_above_hull_meV_per_atom": 38, "magnetic_order": "none"}, "notes_on_the_results": {"notes": ["The free electrons' plasma energy is 4.53 eV (7.4 along c, 2.0 along b and 1.5 perpendicular to the bc plane). The plasmon is given for light polarised in the direction in which the crystal conducts best. That polarisation's ε₁ first rises through zero at 3.92 eV, but with an ε₂ of 3.2 that is too damped to count as a plasmon. With such a loss a zero counts only if its width is under a fifth of its energy, and this one's width is 2.01 eV. The lowest zero that is sharp, or has little loss, is the plasmon at 18.44 eV.", "Up to 8 eV, the mean ε₂ of the transitions between bands has local peaks of 20 at 1.5 eV and 5.1 at 7.1 eV. For light polarised in the direction in which the crystal conducts best, the ε₂ of the transitions between bands is already over 1 at 0.3 eV, the lowest energy that is looked at, so no onset is given. A clear window, in which it stays under 1 just above the plasmon, is looked for only where the plasmon lies under 5 eV.", "At 633 nm, by axis, ε is −12 + 3.7i at 7° from c, 0.60 + 21i along b and 3.4 + 21i nearly perpendicular to the bc plane. Depending on the polarisation, the reflectance runs from 52 to 86%, a contrast of 34 points.", "Between 0.5 and 5 eV, a small sphere of it in water absorbs with its most prominent peak at 3.88 eV, where its cross-section for each volume is 59 μm² per μm³ and ε is −2.3 + 4.8i for the polarisation that absorbs most. The sphere's plasmon needs ε₁ near −3.5 and a small ε₂.", "From 0.48 eV to 1.16 eV the crystal is hyperbolic: ε₁ is negative for one polarisation and positive for another, and in both larger in size than ε₂. The loss matters least at 0.76 eV, where ε is −107 + 34i along c and 22 + 10i perpendicular to the bc plane. Its lower end is set by the positive ε₁, and just beyond it ε is 13 + 13i perpendicular to the bc plane. Its upper end is set by the positive ε₁, and just beyond it ε is 21 + 21i nearly perpendicular to the bc plane.", "Its free electrons move almost only along one direction. Such a metal often opens a gap by a Peierls distortion, which needs a larger cell or less symmetry than the relaxation allows."]}, "run_times": {"this_property": ["r²SCAN single point with independent-particle optics (6 atoms, 540 k-points, 270-point k-mesh for the optics, 91 bands, k·p interpolation between the k-points): 97 s on 4 vCPUs (AMD EPYC)."]}}